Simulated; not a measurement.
{"step": "C2H2* → 2 CH*", "face": "ε-TaN(10-11)", "about": "Part of a network of reactions for the thermal atomic layer deposition of TaN on itself. The slab was cut from the crystal at rev-vdW-DF2's lattice (a = 5.210, c = 2.913 Å), and is 9.2 Å thick, with its lowest 58% of atoms held and N outermost. In rev-vdW-DF2 it had the lowest surface energy of 12 endings with the film's own formula, of 4 low-index faces that aren't polar, each in its smallest cell. In rev-vdW-DF2's tests of this slab with Cl, CO and an adatom, a finer k-mesh than the energies' moved an energy of adsorption by up to 0.02 eV (0.7%), a wider cell (where the site was the same) by 0.006 eV (0.3%), and more held layers by 0.03 eV (1.1%), where the percentages are of those energies' mean size. Vibrations are taken on a rigid slab, so by the reduced mass the stretch of a bond to one of its N, other than H's, can be a quarter or more too low. The film is taken to be this form of the crystal, though it may grow in another, or be amorphous.", "method": "Plane-wave PAW DFT in our DFT code. rev-vdW-DF2 made the structures and vibrations, from starts that learned potentials proposed, and r²SCAN+rVV10, optB88-vdW and RPBE are single points on those structures. optB88-vdW is close kin to rev-vdW-DF2, so their agreement shows little, and RPBE has no dispersion, so it binds large fragments too weakly. A star marks what is adsorbed. Each fragment is alone in its cell on a clean face, where a film that grows is crowded and rough. Energies are electronic, with no zero-point energy unless they say so. The slab is Ta48N48, with its lowest 56 atoms held, in a cell of 1.12 nm² by 25 Å, with a dipole correction. Its k-mesh is 2×2 shifted for structures and 3×3 shifted for energies, which are extrapolated from a Gaussian smearing of 0.2 eV. Each energy had a search for lower electronic states. rev-vdW-DF2's also tested for a magnet, and the other methods have spin only where it found one. Wavenumbers are with the slab held still, so by the reduced mass the stretch of a bond to one of its atoms is too low, by up to about half where that atom is much the lighter. Reactants and products are each at their lowest found, and apart, from runs that aren't among those timed here. Free molecules and solids were relaxed in rev-vdW-DF2 too, in cells and meshes of their own, and each method has one cutoff for them and the slab. Atoms count as bonded within 1.22 times the sum of their covalent radii plus 0.1 Å, and hollows of different stacking aren't told apart.", "search": "The learned potential PET-MAD began 18 scans and 40 guesses with the bonds half made, and refined the lowest, which it also tried at 24 other places. Another learned potential climbed from 32 copies of the lowest tops. DFT tried 1 of the lowest paths, and a lower one may exist. Moves between sites and conformers are taken to be faster than the step. One calculator jumped between all these structures, which is the likely cause of any warning on its trajectory's energy.", "known_errors": ["Against 15 barriers of small molecules on Ru, Rh, Ir and NiAl, derived from measurements (three are those of functionals that match molecular beams, one of them RPBE), the mean absolute error was 0.41 eV (46% of the mean size) in rev-vdW-DF2, 0.50 (55%) in r²SCAN+rVV10, 0.35 (39%) in optB88-vdW and 0.16 (18%) in RPBE. On average rev-vdW-DF2 put the 7 from the gas 0.56 eV (77%) too low, the 5 splittings on the surface 0.29 eV (31%) too low and the 3 recombinations 0.28 eV (22%) too high. In rev-vdW-DF2, 29 differences between them of over 0.2 eV (0.87 on average) were 58% off, and 86% had the right sign. So rev-vdW-DF2 missed our pass mark (0.2 eV and 25%, with differences under 50% off and 85% right in sign). RPBE met it. Trends between faces are barely tested. No measured case had a halogen, a precursor or a large ligand, or was on Mo or a silicide.", "A random 162 steps were searched again on PET-MAD alone, about three times as hard and from another seed. In rev-vdW-DF2 its top was over 0.1 eV lower (about 14% of a typical barrier) in 24, and that much higher in 11. Only 10 of the lower ones were converged saddles that lead to the products, and those were at most 0.5 eV lower.", "As a test of the program alone, VASP made r²SCAN+rVV10 single points on the same structures for 1099 steps of smaller fragments without spin. Its barriers differed from our DFT code's by a mean 0.004 eV (0.6% of their mean size), and by at most 0.03."], "outcome": "The top is a saddle that was converged on DFT's forces, with a negative curvature along its mode. DFT relaxations from its two sides gave the structures before and after it. Those could stop at 0.05 eV/Å, so either may be a shelf and no true minimum.", "top_above_the_reactants_eV": {"rev-vdW-DF2": 2.28, "r²SCAN+rVV10": 2.44, "optB88-vdW": 2.28, "RPBE": 2.25, "range": "0.19 eV, 8% of their mean size (0.16 eV without RPBE)"}, "top_above_the_free_molecule_eV": {"rev-vdW-DF2": -1.36, "r²SCAN+rVV10": -1.53, "optB88-vdW": -1.31, "RPBE": -0.67, "range": "0.86 eV, 71% of their mean size (0.22 eV without RPBE)", "signs": "agree"}, "reaction_energy_eV": {"rev-vdW-DF2": -0.39, "r²SCAN+rVV10": -0.49, "optB88-vdW": -0.47, "RPBE": -0.51, "range": "0.12 eV, 26% of their mean size (0.10 eV without RPBE)", "signs": "agree"}, "rates": {"about": "By transition-state theory, at kT/h over the highest in free energy of the top and the two sides, with no tunnelling, diffusion or count of equivalent paths. Where two fragments meet, a constant is per site, and is to be multiplied by both coverages. The adsorbate's atoms vibrate harmonically on a rigid slab, with imaginary modes and those under 50 cm⁻¹ raised to that, which understates the entropy of what is loosely bound.", "°C": [200, 300, 400], "forward": {"rev-vdW-DF2_zero_point_change_to_the_top_eV": -0.06, "rev-vdW-DF2_prefactor_over_the_top_at_300_°C_per_s": "1.0e+13", "log10_rate_constant_per_s": {"rev-vdW-DF2": [-10.7, -6.5, -3.5], "r²SCAN+rVV10": [-12.3, -7.9, -4.7], "optB88-vdW": [-10.7, -6.5, -3.5], "RPBE": [-10.3, -6.2, -3.3], "range": [2.0, 1.7, 1.4], "range_without_RPBE": [1.6, 1.4, 1.2]}}, "backward": {"rev-vdW-DF2_zero_point_change_to_the_top_eV": 0.01, "rev-vdW-DF2_prefactor_over_the_top_at_300_°C_per_s": "7.6e+12", "log10_rate_constant_per_s": {"rev-vdW-DF2": [-15.8, -10.8, -7.2], "r²SCAN+rVV10": [-18.5, -13.0, -9.2], "optB88-vdW": [-16.6, -11.4, -7.8], "RPBE": [-16.7, -11.6, -7.9], "range": [2.7, 2.2, 2.0], "range_without_RPBE": [2.7, 2.2, 2.0]}}, "from_the_gas": {"about": "Of an ideal gas that is trapped at every collision, and then either leaves or takes this step, on 15 sites a nm².", "collisions_per_site_and_s_at_10_Pa": [16000.0, 14000.0, 13000.0], "log10_chance_per_collision": {"rev-vdW-DF2": [0.0, 0.0, 0.0], "r²SCAN+rVV10": [0.0, 0.0, 0.0], "optB88-vdW": [0.0, 0.0, 0.0], "RPBE": [0.0, 0.0, 0.0], "range": [0.0, 0.0, 0.0], "range_without_RPBE": [0.0, 0.0, 0.0]}}}, "in_rev-vdW-DF2": {"apart": {"C2H2*": "C to 2 Ta; C to 3 Ta", "CH*": "C to 3 Ta"}, "along_the_path": {"before": {"eV_against_the_top_on_the_structures_mesh": -0.69, "parting_C1–C3_Å": 1.55, "bonded": "C to 3 Ta; C to 1 N and 2 Ta"}, "top": {"eV_against_the_top_on_the_structures_mesh": 0.0, "parting_C1–C3_Å": 2.51, "bonded": "C to 3 Ta; C to 1 N and 2 Ta"}, "after": {"eV_against_the_top_on_the_structures_mesh": -0.98, "parting_C1–C3_Å": 3.72, "bonded": "C to 3 Ta; C to 1 N and 2 Ta"}}, "at_the_top": {"bonds_to_the_slab_Å": {"C1–Ta(s)": [2.15, 2.32, 2.34], "C3–N(s)": [1.34], "C3–Ta(s)": [2.13, 2.77]}, "own_bonds_Å": {"C1–H2": 1.1, "C3–H4": 1.1}, "bader_charge_e": -0.88, "bader_charges_e": {"C1": -1.15, "H2": 0.03, "C3": 0.15, "H4": 0.08}, "work_function_eV": {"clean": 4.28, "with_it": 4.09}, "d_band_centre_of_the_bonded_atoms_when_clean_eV": 0.9, "largest_move_of_a_slab_atom_Å": 0.2, "wavenumbers_cm-1": "144i 204 323 445 509 667 736 781 919 1056 2968 3024", "structure_Å": "C1 0.00 0.00 0.50; H2 0.07 -0.07 1.60; C3 1.06 -2.20 1.07; H4 1.27 -1.79 2.06; Ta(s) 1.46 -0.66 -1.20; Ta(s) -1.86 -0.64 -0.74; Ta(s) 0.18 1.89 -0.51; Ta(s) 0.26 -3.33 -0.56; N(s) 2.04 -2.31 0.16"}}, "notes": ["No barrier was sought between the gas and its adsorbed state."], "run_times": ["a search for a fragment's poses with the learned potential PET-MAD (100 atoms): 235 s on 16 vCPUs (Intel Xeon).", "a search for a step's saddles with the learned potential PET-MAD (100 atoms): 882 s on 16 vCPUs (Intel Xeon).", "rev-vdW-DF2 search for a saddle and its ends in our DFT code, with the learned potential PET-MAD choosing the steps (100 atoms): 953 s on 16 vCPUs (Intel Xeon).", "rev-vdW-DF2 relaxation of a slab in our DFT code (96 atoms): 72 s on 16 vCPUs (AMD EPYC).", "rev-vdW-DF2 single point on a slab in our DFT code, with a search for lower electronic states, 3 runs (96 to 100 atoms): 51 to 1,028 s each on 16 vCPUs (AMD EPYC, Intel Xeon).", "r²SCAN+rVV10 single point on a slab in our DFT code, with a search for lower electronic states, 2 runs (96 to 100 atoms): 472 to 514 s each on 16 vCPUs (Intel Xeon).", "optB88-vdW single point on a slab in our DFT code, with a search for lower electronic states, 2 runs (96 to 100 atoms): 78 to 123 s each on 16 vCPUs (AMD EPYC).", "RPBE single point on a slab in our DFT code, with a search for lower electronic states, 2 runs (96 to 100 atoms): 153 to 161 s each on 16 vCPUs (Intel Xeon).", "searches for saddles and their ends with a learned potential, and not DFT (100 atoms): 16 s on one shared H100.", "rev-vdW-DF2 force constants of an adsorbate by finite differences in our DFT code (100 atoms): 1,597 s on 16 vCPUs (Intel Xeon)."]}